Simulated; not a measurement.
{"material": "amorphous SiO₂/largely crystalline HfO₂ with an oxide layer of 75% Tc and 25% Ba", "family": "dipole layers between amorphous silica and largely crystalline hafnia", "design": {"dopant": "Tc", "codopant": "Ba", "share": 25}, "added_cations_1e14_per_cm2": {"Ba": 1.81, "Tc": 5.44}, "method": "Learned potentials made this structure. NEP89 quenched the two films, and PET-MAD relaxed them, and then, with every mass set to 25 u, melted the middle of the stack at 5000 K, held it at 3200 K for 4.5 ps, cooled it to 1400 K in 9 ps and then to 100 K, and relaxed it. r²SCAN at 500 eV (PAW, Γ point, dipole correction) then relaxed it for up to 12 steps, towards 0.12 eV/Å. Atoms tagged 0 stayed where the potentials put them, and those tagged 2 moved as one body. The undoped stacks' and crystalline oxides' values were calculated beforehand in the DFT code, with the same PAW files. A threshold shift is the vacuum step of a blank, which is the same stack with a layer of HfO₂, less this stack's. In trials with Tc alone, no chain of bonds joined the silica to the hafnia in 8 of 11 cells. The shift of such a cell is that of two separate faces with the oxide between them, and not of a bonded gate stack.", "check_against_measurements": "This method missed its check: for six elements, differences between mean shifts were 0.32 V off, where 0.25 was allowed and predicting no change gives 0.44. That supports a large change's direction, and not its size. The other quantities are unchecked. No measured shift was compared for Ba. No measured shift was compared for Tc.", "limits": "There is no silicon channel, gate metal or fixed charge, and the layer was put at the interface by hand. The potentials have no explicit long-range electrostatics. PET-MAD's energies favour large dipoles more than r²SCAN's do, so it probably exaggerates differences between layers. The slab's free faces can set its gap. The melt's height is fixed by an assumed volume for each oxide, which the added thickness mostly repeats.", "note": "This is one small glass. Its step scatters from glass to glass by 0.6 to 1.2 V, depending on the layer, so only the mean of many is a prediction. A state's shares are as the DFT code divides it among the atoms, and another division would give other shares.", "zero_of_the_shifts": "The blank only adds HfO₂ to HfO₂, which should shift nothing, yet its vacuum step lies 0.26 ± 0.05 V from that of the stack with no layer, for an unknown cause. So the zero of these shifts is unsure by about that much, and those from the blank were mostly more negative than the measured ones.", "r2SCAN": {"vacuum_step_hafnia_less_silica_eV": 0.958, "slab_gap_eV": 0.559, "highest_filled_state_shares": {"Si": 0.0, "O": 0.92, "Hf": 0.04, "Tc": 0.01, "Ba": 0.03}, "lowest_empty_state_shares": {"Si": 0.01, "O": 0.5, "Hf": 0.0, "Tc": 0.49, "Ba": 0.0}, "threshold_shift_V": -2.33, "largest_force_left_eV_per_angstrom": 0.518, "dopants": {"Ba": {"effective_coordination_number": 5.14, "oxygen_bond_angstrom": 2.681, "share_of_its_oxygens_on_Si": 0.18, "share_of_its_oxygens_on_Hf": 0.27}, "Tc": {"effective_coordination_number": 3.87, "oxygen_bond_angstrom": 1.715, "share_of_its_oxygens_on_Si": 0.12, "share_of_its_oxygens_on_Hf": 0.21}}, "Si_O_Si_bridges": 46, "oxygens_on_one_Si": 4, "O_O_bonds": 0}, "structure_from_the_learned_potentials": {"cell_angstrom": [10.5, 10.5, 32.0], "elements": "Si Si Si O Si O Si O O O O Si Si Si Si O O Si O Si Si O O Si O Si O O Si O O Si O Si O Si Si O Si Si Si O O O O O O O O Si O O O O Si O O O O O O O O O O O O O O O O O O Hf Hf O O O O O O O O O Hf O O O O O O O O Hf O O O Hf O Hf O O Hf O Hf Hf Hf O O O Hf O O Hf Hf O O Hf O O Hf Hf O O O Hf Hf O O Hf Hf O Hf O O O O Hf Hf O O Hf O O O O O O Tc O O O O O Ba O O O Tc Ba O O O O Tc Tc O Tc O O O O O Tc O", "tags": "1011110001110111010111011010011010000100011100000101010010010000010101112111121121112221222121112212112211222222221122221121211112112121121212211111111111111111111111111111111", "positions_angstrom": [[3.527, 7.811, 11.118], [4.583, 10.281, 6.348], [5.651, 5.93, 11.366], [0.632, 0.104, 11.463], [9.402, 8.965, 13.572], [8.369, 3.806, 10.308], [7.96, 3.932, 8.734], [3.571, 0.845, 5.59], [2.392, 4.998, 7.852], [0.414, 4.097, 11.082], [5.914, 6.706, 9.96], [8.161, 6.04, 13.322], [2.43, 1.911, 6.107], [3.833, 0.292, 11.394], [4.511, 3.022, 10.713], [2.977, 0.72, 10.074], [4.439, 0.126, 7.951], [1.798, 4.071, 11.972], [9.932, 1.533, 7.607], [9.424, 4.716, 11.141], [9.668, 10.113, 10.963], [4.433, 6.805, 12.053], [4.771, 2.489, 9.129], [1.534, 9.68, 12.439], [5.413, 4.33, 11.097], [3.667, 1.329, 8.753], [3.153, 6.839, 9.883], [2.744, 3.464, 5.679], [8.448, 7.494, 6.905], [9.042, 7.391, 13.452], [2.864, 0.082, 12.71], [3.612, 7.319, 6.635], [2.051, 5.372, 12.803], [7.721, 10.218, 6.167], [0.664, 5.128, 5.987], [2.115, 6.365, 8.684], [6.062, 6.389, 8.374], [7.042, 8.9, 17.035], [2.249, 4.91, 6.228], [8.604, 1.15, 8.46], [9.87, 1.815, 6.003], [2.974, 3.508, 10.971], [2.148, 8.25, 11.904], [10.009, 8.641, 10.414], [9.361, 3.34, 5.666], [0.924, 1.578, 5.538], [7.606, 2.42, 8.275], [9.434, 7.773, 8.183], [8.337, 8.736, 5.865], [9.894, 7.26, 9.621], [4.711, 6.505, 7.514], [4.792, 1.617, 11.603], [7.852, 10.403, 7.779], [8.806, 9.83, 12.324], [9.651, 4.77, 6.409], [9.295, 4.494, 7.982], [9.075, 6.213, 10.539], [6.132, 10.405, 5.822], [3.072, 6.178, 5.579], [9.052, 4.833, 12.723], [4.128, 8.732, 6.049], [7.008, 7.414, 7.599], [8.808, 6.131, 6.075], [6.715, 4.896, 8.363], [2.352, 7.602, 7.645], [2.194, 1.5, 15.6], [8.712, 0.802, 5.423], [0.545, 9.18, 13.654], [2.51, 1.845, 7.734], [8.989, 0.676, 9.973], [6.862, 6.182, 12.39], [0.711, 6.386, 9.394], [8.615, 1.692, 26.503], [3.034, 6.942, 22.451], [8.305, 10.388, 22.428], [4.388, 10.498, 20.983], [6.893, 10.404, 20.907], [8.585, 3.443, 24.549], [1.922, 5.141, 22.678], [5.289, 5.044, 19.058], [0.93, 8.678, 26.577], [4.464, 8.711, 22.903], [7.209, 4.989, 22.188], [1.782, 3.437, 20.763], [4.74, 5.18, 25.033], [8.619, 8.684, 26.513], [8.582, 10.432, 24.557], [1.633, 6.95, 20.945], [5.859, 3.434, 24.737], [3.369, 1.685, 26.515], [8.588, 6.942, 24.547], [4.484, 1.665, 22.934], [0.615, 6.937, 24.747], [3.145, 3.449, 22.399], [8.751, 9.552, 14.923], [9.704, 5.151, 22.907], [3.371, 8.676, 26.503], [7.329, 6.934, 26.129], [1.967, 1.731, 22.662], [9.995, 5.188, 25.034], [0.259, 8.322, 18.967], [9.664, 6.889, 20.98], [7.324, 3.438, 26.129], [3.336, 6.914, 24.555], [8.26, 6.876, 22.362], [3.02, 10.441, 22.455], [9.995, 8.683, 25.046], [3.33, 10.437, 24.558], [3.33, 3.425, 24.549], [3.369, 5.171, 26.509], [9.996, 1.686, 25.041], [0.928, 1.686, 26.571], [0.926, 5.186, 26.567], [7.327, 10.436, 26.137], [5.703, 8.711, 21.223], [9.717, 8.675, 22.888], [0.607, 3.436, 24.751], [2.08, 10.432, 26.146], [6.18, 8.681, 26.561], [0.608, 10.433, 24.763], [8.386, 3.4, 22.439], [5.571, 5.44, 20.88], [6.174, 5.185, 26.558], [7.393, 2.68, 20.335], [8.616, 5.192, 26.5], [0.506, 5.209, 21.229], [5.712, 1.557, 21.289], [6.867, 7.057, 20.821], [9.76, 1.694, 22.868], [2.079, 6.928, 26.14], [0.453, 8.693, 21.241], [2.637, 9.598, 18.622], [4.738, 1.685, 25.039], [1.915, 8.704, 22.712], [6.176, 1.691, 26.562], [7.176, 1.726, 22.697], [7.196, 8.655, 22.696], [4.747, 8.68, 25.036], [0.504, 1.647, 21.205], [5.854, 10.435, 24.752], [10.251, 1.84, 19.112], [2.079, 3.432, 26.138], [5.861, 6.93, 24.738], [4.44, 5.203, 22.808], [4.318, 9.464, 16.514], [4.625, 3.305, 20.949], [5.312, 8.898, 19.062], [1.618, 10.442, 20.915], [8.64, 2.547, 18.995], [6.376, 0.581, 15.435], [2.504, 4.214, 15.635], [8.748, 4.009, 18.188], [6.113, 8.478, 14.439], [9.716, 3.505, 20.922], [2.92, 6.876, 14.529], [4.571, 1.112, 18.354], [7.65, 5.574, 14.815], [4.33, 7.063, 20.933], [6.975, 9.514, 15.481], [3.485, 3.629, 18.486], [6.224, 3.613, 16.503], [5.045, 6.043, 16.042], [9.665, 10.423, 20.979], [1.891, 7.088, 17.033], [0.484, 6.91, 18.007], [4.22, 9.912, 18.165], [4.343, 9.257, 11.014], [6.052, 4.842, 15.378], [0.653, 5.439, 18.942], [9.682, 6.768, 16.95], [5.211, 4.235, 14.045], [10.496, 3.088, 15.43], [7.85, 1.504, 17.947], [1.59, 2.922, 14.939], [1.647, 2.821, 13.126]]}, "structure_after_r2SCAN": {"cell_angstrom": [10.5, 10.5, 32.0], "elements": "Si Si Si O Si O Si O O O O Si Si Si Si O O Si O Si Si O O Si O Si O O Si O O Si O Si O Si Si O Si Si Si O O O O O O O O Si O O O O Si O O O O O O O O O O O O O O O O O O Hf Hf O O O O O O O O O Hf O O O O O O O O Hf O O O Hf O Hf O O Hf O Hf Hf Hf O O O Hf O O Hf Hf O O Hf O O Hf Hf O O O Hf Hf O O Hf Hf O Hf O O O O Hf Hf O O Hf O O O O O O Tc O O O O O Ba O O O Tc Ba O O O O Tc Tc O Tc O O O O O Tc O", "tags": "1011110001110111010111011010011010000100011100000101010010010000010101112111121121112221222121112212112211222222221122221121211112112121121212211111111111111111111111111111111", "positions_angstrom": [[3.466, 7.792, 11.172], [4.583, 10.281, 6.348], [5.607, 5.921, 11.367], [0.598, 0.09, 11.494], [9.311, 8.983, 13.596], [8.335, 3.812, 10.308], [7.96, 3.932, 8.734], [3.571, 0.845, 5.59], [2.392, 4.998, 7.852], [0.386, 4.118, 10.956], [5.876, 6.69, 9.95], [8.134, 6.026, 13.292], [2.43, 1.911, 6.107], [3.777, 0.276, 11.411], [4.48, 3.006, 10.716], [2.965, 0.7, 10.057], [4.439, 0.126, 7.951], [1.733, 4.024, 11.891], [9.932, 1.533, 7.607], [9.408, 4.74, 11.097], [9.635, 10.121, 10.986], [4.396, 6.784, 12.063], [4.771, 2.489, 9.129], [1.474, 9.656, 12.491], [5.362, 4.318, 11.109], [3.667, 1.329, 8.753], [3.118, 6.837, 9.905], [2.744, 3.464, 5.679], [8.448, 7.494, 6.905], [8.963, 7.409, 13.44], [2.804, 0.078, 12.718], [3.612, 7.319, 6.635], [2.007, 5.269, 12.79], [7.721, 10.218, 6.167], [0.664, 5.128, 5.987], [2.115, 6.365, 8.684], [6.062, 6.389, 8.374], [6.663, 8.982, 17.044], [2.249, 4.91, 6.228], [8.604, 1.15, 8.46], [9.87, 1.815, 6.003], [2.932, 3.465, 10.919], [2.086, 8.227, 11.952], [9.972, 8.656, 10.416], [9.361, 3.34, 5.666], [0.924, 1.578, 5.538], [7.606, 2.42, 8.275], [9.434, 7.773, 8.183], [8.337, 8.736, 5.865], [9.897, 7.279, 9.623], [4.711, 6.505, 7.514], [4.742, 1.603, 11.605], [7.852, 10.403, 7.779], [8.743, 9.847, 12.326], [9.651, 4.77, 6.409], [9.295, 4.494, 7.982], [9.038, 6.22, 10.474], [6.132, 10.405, 5.822], [3.072, 6.178, 5.579], [9.091, 4.877, 12.677], [4.128, 8.732, 6.049], [7.008, 7.414, 7.599], [8.808, 6.131, 6.075], [6.715, 4.896, 8.363], [2.352, 7.602, 7.645], [1.392, 1.302, 15.423], [8.712, 0.802, 5.423], [0.445, 9.199, 13.684], [2.51, 1.845, 7.734], [8.98, 0.684, 9.972], [6.862, 6.147, 12.326], [0.703, 6.403, 9.368], [7.87, 0.792, 26.232], [2.321, 6.044, 22.198], [7.576, 9.492, 22.157], [3.665, 9.583, 20.664], [6.174, 9.489, 20.627], [7.839, 2.543, 24.278], [1.191, 4.228, 22.431], [4.495, 4.177, 18.748], [0.185, 7.778, 26.306], [3.734, 7.824, 22.625], [6.484, 4.069, 21.869], [1.077, 2.562, 20.482], [3.994, 4.28, 24.762], [7.873, 7.785, 26.242], [7.837, 9.532, 24.286], [0.917, 6.051, 20.726], [5.114, 2.534, 24.466], [2.624, 0.785, 26.244], [7.842, 6.043, 24.277], [3.761, 0.752, 22.626], [-0.131, 6.037, 24.477], [2.426, 2.551, 22.136], [8.571, 9.547, 14.93], [8.97, 4.273, 22.627], [2.625, 7.776, 26.232], [6.583, 6.034, 25.858], [1.234, 0.842, 22.383], [9.25, 4.289, 24.764], [-0.245, 7.552, 18.772], [8.948, 5.99, 20.672], [6.578, 2.538, 25.858], [2.59, 6.014, 24.284], [7.549, 5.976, 22.071], [2.31, 9.549, 22.179], [9.25, 7.784, 24.775], [2.584, 9.537, 24.288], [2.585, 2.525, 24.278], [2.623, 4.272, 26.238], [9.25, 0.786, 24.77], [0.183, 0.787, 26.301], [0.18, 4.286, 26.296], [6.581, 9.536, 25.866], [4.991, 7.801, 20.975], [8.967, 7.76, 22.609], [-0.138, 2.536, 24.48], [1.334, 9.532, 25.876], [5.434, 7.782, 26.29], [-0.137, 9.534, 24.492], [7.666, 2.506, 22.196], [4.84, 4.547, 20.59], [5.429, 4.285, 26.288], [6.688, 1.766, 19.929], [7.87, 4.293, 26.229], [-0.203, 4.317, 20.985], [4.984, 0.654, 20.962], [6.15, 6.155, 20.53], [9.019, 0.79, 22.599], [1.333, 6.028, 25.869], [-0.247, 7.801, 21.013], [2.042, 9.09, 18.192], [3.993, 0.786, 24.768], [1.194, 7.818, 22.467], [5.431, 0.791, 26.291], [6.447, 0.848, 22.362], [6.461, 7.748, 22.424], [4.001, 7.78, 24.766], [-0.227, 0.737, 20.953], [5.109, 9.535, 24.482], [9.566, 1.002, 18.841], [1.334, 2.532, 25.867], [5.115, 6.03, 24.468], [3.714, 4.303, 22.516], [3.832, 8.84, 16.215], [3.914, 2.418, 20.663], [4.564, 7.966, 18.742], [0.916, 9.546, 20.642], [8.008, 1.824, 18.693], [5.888, 0.266, 15.06], [2.244, 3.885, 15.542], [8.228, 3.4, 18.157], [6.192, 8.093, 14.482], [9.001, 2.601, 20.673], [2.92, 6.592, 14.729], [4.22, 0.328, 18.242], [7.629, 5.472, 14.735], [3.615, 6.173, 20.668], [6.774, 9.389, 15.432], [2.71, 2.684, 18.33], [6.233, 3.478, 16.308], [5.368, 6.07, 16.55], [8.956, 9.527, 20.724], [0.954, 6.396, 16.505], [-0.234, 6.169, 17.751], [3.692, 9.203, 17.905], [4.283, 9.238, 11.052], [6.052, 4.938, 15.524], [0.125, 4.695, 18.607], [8.749, 6.063, 17.017], [4.925, 4.733, 14.261], [10.092, 3.319, 15.069], [7.324, 1.017, 17.379], [1.16, 2.823, 14.743], [1.433, 2.716, 12.952]]}, "run_times": ["melt and quench of 2 cells with the learned potential PET-MAD, 64 runs (175 atoms): 2,248 to 10,662 s each on 4 vCPUs (AMD EPYC, Intel Xeon).", "r²SCAN relaxation, 127 runs (175 atoms): 218 to 2,602 s each on 16 vCPUs (AMD EPYC, Intel Xeon).", "HSE06 single point, 2 runs (175 atoms): 895 to 1,028 s each on 16 vCPUs (AMD EPYC)."]}